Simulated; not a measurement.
{"formula": "InGaAsP", "space_group": "R3m", "property": "spin–orbit splittings at the band edges", "method": {"name": "r²SCAN with spin–orbit coupling", "program": "dft", "known_error": "In our tests on 11 semiconductors with no atom heavier than tellurium, r²SCAN's split-off energies were typically 5% under the measured ones (in Carrier and Wei, arXiv:cond-mat/0403409), while its gaps are usually too narrow, and its spin splittings have had only one test against measurement (Sakano et al., arXiv:1205.3005)."}, "notes": ["The bands, and so the gap, were made self-consistent with spin–orbit coupling, with no atom moved."], "caution": "Some of these results are doubtful; see the notes after them.", "values": {"r²SCAN_gap_without_the_coupling_eV": 0.37, "r²SCAN_gap_with_the_coupling_eV": 0.27, "valence_top_at": "Γ", "conduction_bottom_at": "Γ", "valence_spin_splitting_meV": 0, "valence_spin_splitting_coefficient_α_eV_Å": "under 0.05", "conduction_spin_splitting_meV": 0, "conduction_spin_splitting_coefficient_α_eV_Å": 0.33}, "structure": {"cell": {"a": 4.065, "c": 20.116}, "sites": [["In", "3a", 0, 0, 0], ["Ga", "3a", 0, 0, 0.4948], ["As", "3a", 0, 0, 0.6158], ["P", "3a", 0, 0, 0.1266]], "relaxed_in": "r²SCAN+rVV10", "starting_structure": "a calculated one from the Alexandria database"}, "ground_state": {"method": "r²SCAN+rVV10", "program": "dft", "energy_above_hull_meV_per_atom": 88, "magnetic_order": "none"}, "notes_on_the_results": {"notes": ["r²SCAN's gap with the coupling, 0.27 eV, is well under HSE06's with spin–orbit coupling, 0.59, which can make the spin splittings many times too large.", "Without the coupling, the valence edge at Γ has three levels within 474 meV. With it, the second pair of levels there lies 182 meV lower than the first, and the third 612 meV lower. The closest fit to one threefold level has a split-off energy of 289 meV. That doesn't count as a value, since levels so far apart may be unrelated, and fit by chance.", "Without the coupling, the conduction edge isn't a threefold level that lies clear of the other bands, so it gets no split-off energy.", "Spins at the valence edge: the band's two branches lie within 1 meV of each other. Near Γ they have no splitting that is linear in k, or one with a coefficient under 0.05 eV Å.", "Spins at the conduction edge: the band's two branches lie within 1 meV of each other. Near Γ they part by 2αk, with a linear coefficient α of 0.33 eV Å across [0 0 1] and next to nothing along it. The spins circle round the point at right angles to k, in Rashba's pattern. Their component along any one axis makes up at most 50% of their squared length, with each direction of k weighted by its splitting squared. By the same measure, Rashba's pattern makes up 100%.", "The remaining notes are on the crystal's structure and ground state.", "In r²SCAN+rVV10, a gap as narrow as this crystal's is often half the real one, or less."]}, "run_times": {"this_property": ["r²SCAN single point, 2 runs (4 atoms): 4 s (108 k-points) and 9 s (500 k-points) on 4 vCPUs (AMD EPYC).", "r²SCAN single point with band energies, 4 runs (4 atoms, 256 k-points): from 7 s (bands at 19 k-points) to 12 s (bands at 150 k-points) on 4 vCPUs (AMD EPYC), summing to 36 s.", "r²SCAN+SOC single point with band energies (4 atoms, 196 k-points, with a search for the band edges over many further k-points): 8 s on 16 vCPUs (AMD EPYC).", "Together these used 5.4 vCPU-minutes."]}}